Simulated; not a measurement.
{"material": "amorphous Y₀.₆Mg₀.₄O₁.₃ on GaN", "family": "amorphous insulators on GaN and silicon carbide", "design": {"channel": "GaN", "host": "Y", "guest": "Mg", "share": 0.4, "nitrogen": 0}, "what": "one periodic stack of amorphous Y₀.₆Mg₀.₄O₁.₃ and GaN(0001), with two interfaces", "formula": "Ga120Mg20Y30H18N120O74", "method": "Quenched from the melt with the learned potential PET-MAD, and partly relaxed in r²SCAN with the channel's inner planes held. The barriers use this stack's line-up, HSE06 edges for the channel, and dielectric-dependent PBE0 edges for the vibrating glass. The channel is two mirrored halves, whose backs are capped with hydrogen and face each other across a gap.", "check_against_measurements": {"summary": "Barriers for holes were compared with 18 photoemission values from three groups, mostly of simple oxides on GaN. A change of insulator within one group's values was 0.63 eV off, against 1.03 eV for predicting no change, but among the metal oxides alone it was hardly better than predicting no change. Barriers for electrons failed the same check (1.6 eV off, no better than no change), and oxynitrides, the interface's own dipole and the other properties are unchecked.", "properties": {"barrier for holes": {"bar": "missed, with an error in a change of 0.63 eV, where 0.5 was allowed and predicting no change gives 1.03", "least_change_taken_as_resolved": "0.65 eV"}}, "failed": {"barrier for electrons": "an error in a change of 1.63 eV, against a bar of 0.50 and 1.60 for predicting no change"}}, "known_limit": "Against 12 measured cases on GaN and SiC, ten of this method's conduction edges were within about 0.8 eV, as often high as low. MgO's was about 3 eV too low, and that of an oxide of Al and Ti 1.5 eV too high. So a change in the barrier for electrons between insulators was no better than predicting none.", "caveats": ["By our own rule, a cell is partly crystallised if its cations' strongest Bragg peak is over half a perfect crystal's. Glassy ones have 0.15 to 0.4 of it, and some lie between.", "The hybrid's gaps of these glasses can miss those of real films by about 2 eV either way. Silica's is 9.9 eV against a measured 8.9 (Afanas'ev and Stesmans, 2000), and MgO's barriers on GaN are 2.3 eV for holes and 0.1 for electrons, against a measured 1.2 and 2.8 (Supardan and colleagues, 2019)."], "quench_ps": 13.8, "partly_crystallised": false, "strongest_bragg_peak_of_the_cations": 0.261, "barriers_ev": {"electrons": 1.512, "holes": 0.913}, "r2scan_gap_at_one_k_point_ev": 2.376, "largest_force_left_ev_angstrom": 0.049, "structure_from_learned_potential": {"lattice_angstrom": [[9.567, 5.524, 0.0], [-9.567, 5.524, 0.0], [0.0, 0.0, 47.613]], "sites_fractional": [["Ga", 0.0022, 0.5021, 0.5897], ["Ga", 0.166, 0.8327, 0.5903], ["Ga", 0.9998, 0.0032, 0.5875], ["Ga", 0.1715, 0.3409, 0.5891], ["Ga", 0.3321, 0.6706, 0.5885], ["Ga", 0.3321, 0.1683, 0.5816], ["Ga", 0.5, 0.5065, 0.5928], ["Ga", 0.6708, 0.8356, 0.5889], ["Ga", 0.5007, 0.0064, 0.5886], ["Ga", 0.6691, 0.3402, 0.5901], ["Ga", 0.8337, 0.6712, 0.5907], ["Ga", 0.8288, 0.1695, 0.5889], ["N", 0.1667, 0.669, 0.575], ["N", 0.3311, 0.0006, 0.5753], ["N", 0.1675, 0.1719, 0.5746], ["N", 0.3378, 0.5058, 0.576], ["N", 0.5018, 0.8381, 0.5761], ["N", 0.4996, 0.3387, 0.5771], ["N", 0.6656, 0.6652, 0.5762], ["N", 0.8332, 0.0043, 0.5752], ["N", 0.6654, 0.1736, 0.5752], ["N", 0.8346, 0.5046, 0.5764], ["N", 0.0003, 0.8353, 0.5759], ["N", 0.0009, 0.3343, 0.5759], ["Ga", 0.1664, 0.6666, 0.5346], ["Ga", 0.3327, 0.9978, 0.5339], ["Ga", 0.165, 0.1674, 0.5335], ["Ga", 0.3346, 0.501, 0.5351], ["Ga", 0.5004, 0.8335, 0.535], ["Ga", 0.5025, 0.3367, 0.5346], ["Ga", 0.6667, 0.6661, 0.5353], ["Ga", 0.8327, 0.0004, 0.5345], ["Ga", 0.6669, 0.1678, 0.5346], ["Ga", 0.8342, 0.5012, 0.5353], ["Ga", 0.9997, 0.8326, 0.535], ["Ga", 1.0, 0.3336, 0.535], ["N", 0.0, 0.5, 0.5213], ["N", 0.1667, 0.8333, 0.5213], ["N", 0.0, 0.0, 0.5213], ["N", 0.1667, 0.3333, 0.5213], ["N", 0.3333, 0.6667, 0.5213], ["N", 0.3333, 0.1667, 0.5213], ["N", 0.5, 0.5, 0.5213], ["N", 0.6667, 0.8333, 0.5213], ["N", 0.5, 0.0, 0.5213], ["N", 0.6667, 0.3333, 0.5213], ["N", 0.8333, 0.6667, 0.5213], ["N", 0.8333, 0.1667, 0.5213], ["Ga", 0.0, 0.5, 0.4802], ["Ga", 0.1667, 0.8333, 0.4802], ["Ga", 0.0, 0.0, 0.4802], ["Ga", 0.1667, 0.3333, 0.4802], ["Ga", 0.3333, 0.6667, 0.4802], ["Ga", 0.3333, 0.1667, 0.4802], ["Ga", 0.5, 0.5, 0.4802], ["Ga", 0.6667, 0.8333, 0.4802], ["Ga", 0.5, 0.0, 0.4802], ["Ga", 0.6667, 0.3333, 0.4802], ["Ga", 0.8333, 0.6667, 0.4802], ["Ga", 0.8333, 0.1667, 0.4802], ["N", 0.1667, 0.6667, 0.4667], ["N", 0.3333, 1.0, 0.4667], ["N", 0.1667, 0.1667, 0.4667], ["N", 0.3333, 0.5, 0.4667], ["N", 0.5, 0.8333, 0.4667], ["N", 0.5, 0.3333, 0.4667], ["N", 0.6667, 0.6667, 0.4667], ["N", 0.8333, 1.0, 0.4667], ["N", 0.6667, 0.1667, 0.4667], ["N", 0.8333, 0.5, 0.4667], ["N", 0.0, 0.8333, 0.4667], ["N", 1.0, 0.3333, 0.4667], ["Ga", 0.1667, 0.6667, 0.4256], ["Ga", 0.3333, 1.0, 0.4256], ["Ga", 0.1667, 0.1667, 0.4256], ["Ga", 0.3333, 0.5, 0.4256], ["Ga", 0.5, 0.8333, 0.4256], ["Ga", 0.5, 0.3333, 0.4256], ["Ga", 0.6667, 0.6667, 0.4256], ["Ga", 0.8333, 1.0, 0.4256], ["Ga", 0.6667, 0.1667, 0.4256], ["Ga", 0.8333, 0.5, 0.4256], ["Ga", 0.0, 0.8333, 0.4256], ["Ga", 1.0, 0.3333, 0.4256], ["N", 0.0, 0.5, 0.4122], ["N", 0.1667, 0.8333, 0.4122], ["N", 0.0, 0.0, 0.4122], ["N", 0.1667, 0.3333, 0.4122], ["N", 0.3333, 0.6667, 0.4122], ["N", 0.3333, 0.1667, 0.4122], ["N", 0.5, 0.5, 0.4122], ["N", 0.6667, 0.8333, 0.4122], ["N", 0.5, 0.0, 0.4122], ["N", 0.6667, 0.3333, 0.4122], ["N", 0.8333, 0.6667, 0.4122], ["N", 0.8333, 0.1667, 0.4122], ["Ga", 0.0, 0.5, 0.3711], ["Ga", 0.1667, 0.8333, 0.3711], ["Ga", 0.0, 0.0, 0.3711], ["Ga", 0.1667, 0.3333, 0.3711], ["Ga", 0.3333, 0.6667, 0.3711], ["Ga", 0.3333, 0.1667, 0.3711], ["Ga", 0.5, 0.5, 0.3711], ["Ga", 0.6667, 0.8333, 0.3711], ["Ga", 0.5, 0.0, 0.3711], ["Ga", 0.6667, 0.3333, 0.3711], ["Ga", 0.8333, 0.6667, 0.3711], ["Ga", 0.8333, 0.1667, 0.3711], ["N", 0.1667, 0.6667, 0.3576], ["N", 0.3333, 1.0, 0.3576], ["N", 0.1667, 0.1667, 0.3576], ["N", 0.3333, 0.5, 0.3576], ["N", 0.5, 0.8333, 0.3576], ["N", 0.5, 0.3333, 0.3576], ["N", 0.6667, 0.6667, 0.3576], ["N", 0.8333, 1.0, 0.3576], ["N", 0.6667, 0.1667, 0.3576], ["N", 0.8333, 0.5, 0.3576], ["N", 0.0, 0.8333, 0.3576], ["N", 1.0, 0.3333, 0.3576], ["H", 0.3333, 1.0, 0.3362], ["H", 0.1667, 0.1667, 0.3362], ["H", 0.3333, 0.5, 0.3362], ["H", 0.5, 0.8333, 0.3362], ["H", 0.6667, 0.6667, 0.3362], ["H", 0.6667, 0.1667, 0.3362], ["H", 0.8333, 0.5, 0.3362], ["H", 0.0, 0.8333, 0.3362], ["H", 1.0, 0.3333, 0.3362], ["Ga", 0.0048, 0.4984, 0.9979], ["Ga", 0.1704, 0.8333, 0.0011], ["Ga", 0.0027, 0.9975, 0.008], ["Ga", 0.1747, 0.3328, 0.9989], ["Ga", 0.3374, 0.6659, 0.9994], ["Ga", 0.3396, 0.1617, 0.9989], ["Ga", 0.5053, 0.5019, 0.0007], ["Ga", 0.6739, 0.8257, 0.9987], ["Ga", 0.5058, 0.9962, 0.9996], ["Ga", 0.6658, 0.3291, 0.9996], ["Ga", 0.8356, 0.66, 0.0007], ["Ga", 0.8365, 0.1663, 0.9985], ["N", 0.1693, 0.6649, 0.0132], ["N", 0.3397, 0.9983, 0.0137], ["N", 0.1725, 0.1639, 0.0133], ["N", 0.3355, 0.4989, 0.0135], ["N", 0.5078, 0.8299, 0.0129], ["N", 0.4999, 0.3312, 0.0133], ["N", 0.6725, 0.6645, 0.0144], ["N", 0.835, 0.9982, 0.0133], ["N", 0.6715, 0.1653, 0.0133], ["N", 0.8364, 0.4935, 0.0133], ["N", 0.0012, 0.8299, 0.0146], ["N", 0.0054, 0.331, 0.0118], ["Ga", 0.1669, 0.6656, 0.0541], ["Ga", 0.3348, 0.0002, 0.0545], ["Ga", 0.1697, 0.1688, 0.0551], ["Ga", 0.3337, 0.5003, 0.0543], ["Ga", 0.5008, 0.8328, 0.054], ["Ga", 0.5004, 0.3333, 0.0543], ["Ga", 0.6673, 0.6667, 0.0548], ["Ga", 0.8311, 0.9998, 0.0551], ["Ga", 0.6672, 0.1667, 0.0541], ["Ga", 0.8338, 0.4984, 0.0541], ["Ga", 0.9999, 0.8308, 0.0558], ["Ga", 0.0007, 0.3334, 0.0535], ["N", 0.0, 0.5, 0.068], ["N", 0.1667, 0.8333, 0.068], ["N", 0.0, 0.0, 0.068], ["N", 0.1667, 0.3333, 0.068], ["N", 0.3333, 0.6667, 0.068], ["N", 0.3333, 0.1667, 0.068], ["N", 0.5, 0.5, 0.068], ["N", 0.6667, 0.8333, 0.068], ["N", 0.5, 0.0, 0.068], ["N", 0.6667, 0.3333, 0.068], ["N", 0.8333, 0.6667, 0.068], ["N", 0.8333, 0.1667, 0.068], ["Ga", 0.0, 0.5, 0.1091], ["Ga", 0.1667, 0.8333, 0.1091], ["Ga", 0.0, 0.0, 0.1091], ["Ga", 0.1667, 0.3333, 0.1091], ["Ga", 0.3333, 0.6667, 0.1091], ["Ga", 0.3333, 0.1667, 0.1091], ["Ga", 0.5, 0.5, 0.1091], ["Ga", 0.6667, 0.8333, 0.1091], ["Ga", 0.5, 0.0, 0.1091], ["Ga", 0.6667, 0.3333, 0.1091], ["Ga", 0.8333, 0.6667, 0.1091], ["Ga", 0.8333, 0.1667, 0.1091], ["N", 0.1667, 0.6667, 0.1225], ["N", 0.3333, 1.0, 0.1225], ["N", 0.1667, 0.1667, 0.1225], ["N", 0.3333, 0.5, 0.1225], ["N", 0.5, 0.8333, 0.1225], ["N", 0.5, 0.3333, 0.1225], ["N", 0.6667, 0.6667, 0.1225], ["N", 0.8333, 1.0, 0.1225], ["N", 0.6667, 0.1667, 0.1225], ["N", 0.8333, 0.5, 0.1225], ["N", 0.0, 0.8333, 0.1225], ["N", 1.0, 0.3333, 0.1225], ["Ga", 0.1667, 0.6667, 0.1636], ["Ga", 0.3333, 1.0, 0.1636], ["Ga", 0.1667, 0.1667, 0.1636], ["Ga", 0.3333, 0.5, 0.1636], ["Ga", 0.5, 0.8333, 0.1636], ["Ga", 0.5, 0.3333, 0.1636], ["Ga", 0.6667, 0.6667, 0.1636], ["Ga", 0.8333, 1.0, 0.1636], ["Ga", 0.6667, 0.1667, 0.1636], ["Ga", 0.8333, 0.5, 0.1636], ["Ga", 0.0, 0.8333, 0.1636], ["Ga", 1.0, 0.3333, 0.1636], ["N", 0.0, 0.5, 0.1771], ["N", 0.1667, 0.8333, 0.1771], ["N", 0.0, 0.0, 0.1771], ["N", 0.1667, 0.3333, 0.1771], ["N", 0.3333, 0.6667, 0.1771], ["N", 0.3333, 0.1667, 0.1771], ["N", 0.5, 0.5, 0.1771], ["N", 0.6667, 0.8333, 0.1771], ["N", 0.5, 0.0, 0.1771], ["N", 0.6667, 0.3333, 0.1771], ["N", 0.8333, 0.6667, 0.1771], ["N", 0.8333, 0.1667, 0.1771], ["Ga", 0.0, 0.5, 0.2182], ["Ga", 0.1667, 0.8333, 0.2182], ["Ga", 0.0, 0.0, 0.2182], ["Ga", 0.1667, 0.3333, 0.2182], ["Ga", 0.3333, 0.6667, 0.2182], ["Ga", 0.3333, 0.1667, 0.2182], ["Ga", 0.5, 0.5, 0.2182], ["Ga", 0.6667, 0.8333, 0.2182], ["Ga", 0.5, 0.0, 0.2182], ["Ga", 0.6667, 0.3333, 0.2182], ["Ga", 0.8333, 0.6667, 0.2182], ["Ga", 0.8333, 0.1667, 0.2182], ["N", 0.1667, 0.6667, 0.2316], ["N", 0.3333, 1.0, 0.2316], ["N", 0.1667, 0.1667, 0.2316], ["N", 0.3333, 0.5, 0.2316], ["N", 0.5, 0.8333, 0.2316], ["N", 0.5, 0.3333, 0.2316], ["N", 0.6667, 0.6667, 0.2316], ["N", 0.8333, 1.0, 0.2316], ["N", 0.6667, 0.1667, 0.2316], ["N", 0.8333, 0.5, 0.2316], ["N", 0.0, 0.8333, 0.2316], ["N", 1.0, 0.3333, 0.2316], ["H", 0.3333, 1.0, 0.2531], ["H", 0.1667, 0.1667, 0.2531], ["H", 0.3333, 0.5, 0.2531], ["H", 0.5, 0.8333, 0.2531], ["H", 0.6667, 0.6667, 0.2531], ["H", 0.6667, 0.1667, 0.2531], ["H", 0.8333, 0.5, 0.2531], ["H", 0.0, 0.8333, 0.2531], ["H", 1.0, 0.3333, 0.2531], ["O", 0.6664, 0.0307, 0.85], ["O", 0.0298, 0.0008, 0.9264], ["O", 0.6139, 0.9968, 0.6821], ["O", 0.3534, 0.0178, 0.7235], ["Y", 0.2161, 0.4843, 0.8773], ["O", 0.1168, 0.0362, 0.8126], ["Y", 0.1526, 0.8324, 0.7146], ["Mg", 0.5486, 0.3949, 0.6548], ["O", 0.0156, 0.4902, 0.8586], ["O", 0.4395, 0.2513, 0.9026], ["O", 0.3783, 0.974, 0.8473], ["O", 0.8271, 0.8465, 0.6826], ["O", 0.8411, 0.65, 0.963], ["O", 0.2003, 0.5347, 0.679], ["Y", 0.7692, 0.5223, 0.7941], ["O", 0.5868, 0.8814, 0.9109], ["Y", 0.0231, 0.8695, 0.6522], ["Y", 0.7898, 0.6992, 0.7197], ["O", 0.8158, 0.1724, 0.6274], ["O", 0.0193, 0.0248, 0.6254], ["O", 0.3141, 0.9738, 0.9098], ["O", 0.694, 0.5385, 0.6817], ["O", 0.4954, 0.8451, 0.7333], ["Mg", 0.476, 0.4659, 0.7528], ["Y", 0.387, 0.3517, 0.9371], ["O", 0.1784, 0.6668, 0.8062], ["O", 0.0283, 0.3, 0.8973], ["Y", 0.2933, 0.077, 0.8726], ["Mg", 0.012, 0.3748, 0.6961], ["Y", 0.6752, 0.3564, 0.7155], ["Y", 0.5172, 0.1421, 0.9318], ["O", 0.4794, 0.2991, 0.7399], ["O", 0.0188, 0.2016, 0.6897], ["Y", 0.6543, 0.1783, 0.6549], ["O", 0.825, 0.3482, 0.6824], ["O", 0.5095, 0.5251, 0.9627], ["Y", 0.8611, 0.5237, 0.6546], ["O", 0.7154, 0.2921, 0.9035], ["O", 0.6724, 0.8271, 0.627], ["Mg", 0.6637, 0.8672, 0.7033], ["Y", 0.6265, 0.4005, 0.8748], ["O", 0.3028, 0.4206, 0.7327], ["O", 0.3609, 0.491, 0.9086], ["O", 0.5947, 0.6574, 0.7379], ["O", 0.5256, 0.9984, 0.9615], ["O", 0.2368, 0.4295, 0.8245], ["O", 0.4296, 0.6632, 0.852], ["O", 0.192, 0.3093, 0.9608], ["Mg", 0.3305, 0.6422, 0.8173], ["O", 0.985, 0.3619, 0.7363], ["O", 0.6982, 0.8249, 0.9594], ["O", 0.8816, 0.411, 0.7848], ["O", 0.8109, 0.5335, 0.7435], ["Y", 0.8796, 0.8028, 0.8353], ["O", 0.7003, 0.5683, 0.9087], ["Mg", 0.1951, 0.9936, 0.9391], ["Y", 0.3073, 0.1873, 0.7093], ["Y", 0.4754, 0.4919, 0.8284], ["Y", 0.8417, 0.2565, 0.8704], ["O", 0.1581, 0.8437, 0.9633], ["O", 0.4955, 0.5092, 0.6325], ["Y", 0.0173, 0.1916, 0.9344], ["Y", 0.9933, 0.9797, 0.771], ["O", 0.3436, 0.1531, 0.9597], ["O", 0.7095, 0.3103, 0.8404], ["O", 0.0081, 0.2045, 0.7819], ["Mg", 0.3403, 0.7939, 0.767], ["Y", 0.4685, 0.8559, 0.8733], ["Y", 0.6399, 0.8484, 0.7682], ["O", 0.1913, 0.6801, 0.7391], ["O", 0.6681, 0.3572, 0.629], ["O", 0.9611, 0.2183, 0.8373], ["O", 0.7051, 0.5857, 0.8399], ["O", 0.9952, 0.8293, 0.7396], ["O", 0.0412, 0.6972, 0.6775], ["O", 0.0104, 0.5046, 0.959], ["O", 0.9888, 0.672, 0.9129], ["O", 0.8139, 0.9357, 0.7358], ["O", 0.6911, 0.0705, 0.7891], ["Mg", 0.1115, 0.2887, 0.7458], ["O", 0.1371, 0.0009, 0.6875], ["Mg", 0.995, 0.5315, 0.7509], ["Y", 0.4951, 0.6757, 0.9344], ["O", 0.8042, 0.8933, 0.8032], ["Mg", 0.6811, 0.6933, 0.6546], ["Mg", 0.0719, 0.678, 0.8763], ["O", 0.1883, 0.3459, 0.6275], ["Y", 0.1853, 0.8677, 0.8144], ["O", 0.948, 0.736, 0.8009], ["Mg", 0.1634, 0.6593, 0.6486], ["Mg", 0.5274, 0.0162, 0.7159], ["Y", 0.5149, 0.8454, 0.6467], ["Mg", 0.3218, 0.5143, 0.6484], ["O", 0.4238, 0.2973, 0.8484], ["O", 0.8337, 0.6828, 0.6298], ["O", 0.3388, 0.6757, 0.9607], ["Y", 0.8576, 0.7689, 0.9283], ["O", 0.0089, 0.5077, 0.6277], ["O", 0.5045, 0.2419, 0.6804], ["Y", 0.0296, 0.43, 0.8157], ["O", 0.1671, 0.8259, 0.6282], ["Y", 0.566, 0.1074, 0.8204], ["Y", 0.1771, 0.698, 0.9371], ["Y", 0.8204, 0.4717, 0.9358], ["Mg", 0.8247, 0.2264, 0.7625], ["Mg", 0.6747, 0.9781, 0.946], ["O", 0.5112, 0.6971, 0.6791], ["O", 0.5024, 0.0176, 0.6268], ["Mg", 0.9795, 0.0215, 0.7074], ["O", 0.0796, 0.8421, 0.8569], ["O", 0.3275, 0.6718, 0.6276], ["Y", 0.9997, 0.1859, 0.6461], ["O", 0.8383, 0.1445, 0.9596], ["O", 0.6455, 0.3196, 0.9611], ["O", 0.5529, 0.4698, 0.7895], ["O", 0.3772, 0.9815, 0.7861], ["O", 0.4423, 0.711, 0.7858], ["Mg", 0.8093, 0.0611, 0.8178], ["Y", 0.3544, 0.62, 0.7154], ["Mg", 0.1185, 0.2173, 0.8163], ["O", 0.1274, 0.1222, 0.7382], ["O", 0.2485, 0.686, 0.8925], ["O", 0.6469, 0.1767, 0.7396], ["Mg", 0.4573, 0.1266, 0.7567]]}, "structure_after_r2scan": {"lattice_angstrom": [[9.567, 5.524, 0.0], [-9.567, 5.524, 0.0], [0.0, 0.0, 47.613]], "sites_fractional": [["Ga", 0.0003, 0.5022, 0.5901], ["Ga", 0.165, 0.8328, 0.5906], ["Ga", 0.9994, 0.003, 0.5878], ["Ga", 0.1699, 0.3405, 0.5893], ["Ga", 0.3304, 0.6703, 0.5888], ["Ga", 0.3314, 0.1684, 0.5821], ["Ga", 0.4981, 0.5066, 0.5928], ["Ga", 0.6695, 0.8356, 0.5895], ["Ga", 0.4993, 0.0059, 0.5888], ["Ga", 0.6678, 0.3405, 0.5903], ["Ga", 0.8327, 0.6716, 0.5912], ["Ga", 0.8265, 0.1692, 0.589], ["N", 0.1653, 0.6689, 0.5753], ["N", 0.3302, 0.0006, 0.5754], ["N", 0.1667, 0.172, 0.5748], ["N", 0.3358, 0.5056, 0.576], ["N", 0.5007, 0.8376, 0.5762], ["N", 0.4987, 0.3392, 0.5771], ["N", 0.6649, 0.666, 0.5765], ["N", 0.8323, 0.0041, 0.5755], ["N", 0.6637, 0.1737, 0.5753], ["N", 0.8335, 0.5051, 0.5765], ["N", 0.9995, 0.8355, 0.576], ["N", 0.9992, 0.3343, 0.5762], ["Ga", 0.1662, 0.6666, 0.5349], ["Ga", 0.3326, 0.9978, 0.5341], ["Ga", 0.165, 0.1675, 0.5338], ["Ga", 0.3344, 0.501, 0.5352], ["Ga", 0.5003, 0.8335, 0.5352], ["Ga", 0.5023, 0.3367, 0.5348], ["Ga", 0.6667, 0.6663, 0.5356], ["Ga", 0.8325, 0.0004, 0.5348], ["Ga", 0.6666, 0.1679, 0.5348], ["Ga", 0.8341, 0.5014, 0.5356], ["Ga", 0.9996, 0.8325, 0.5353], ["Ga", 0.9998, 0.3338, 0.5353], ["N", 0.0, 0.5, 0.5213], ["N", 0.1667, 0.8333, 0.5213], ["N", 0.0, 0.0, 0.5213], ["N", 0.1667, 0.3333, 0.5213], ["N", 0.3333, 0.6667, 0.5213], ["N", 0.3333, 0.1667, 0.5213], ["N", 0.5, 0.5, 0.5213], ["N", 0.6667, 0.8333, 0.5213], ["N", 0.5, 0.0, 0.5213], ["N", 0.6667, 0.3333, 0.5213], ["N", 0.8333, 0.6667, 0.5213], ["N", 0.8333, 0.1667, 0.5213], ["Ga", 0.0, 0.5, 0.4802], ["Ga", 0.1667, 0.8333, 0.4802], ["Ga", 0.0, 0.0, 0.4802], ["Ga", 0.1667, 0.3333, 0.4802], ["Ga", 0.3333, 0.6667, 0.4802], ["Ga", 0.3333, 0.1667, 0.4802], ["Ga", 0.5, 0.5, 0.4802], ["Ga", 0.6667, 0.8333, 0.4802], ["Ga", 0.5, 0.0, 0.4802], ["Ga", 0.6667, 0.3333, 0.4802], ["Ga", 0.8333, 0.6667, 0.4802], ["Ga", 0.8333, 0.1667, 0.4802], ["N", 0.1667, 0.6667, 0.4667], ["N", 0.3333, 1.0, 0.4667], ["N", 0.1667, 0.1667, 0.4667], ["N", 0.3333, 0.5, 0.4667], ["N", 0.5, 0.8333, 0.4667], ["N", 0.5, 0.3333, 0.4667], ["N", 0.6667, 0.6667, 0.4667], ["N", 0.8333, 1.0, 0.4667], ["N", 0.6667, 0.1667, 0.4667], ["N", 0.8333, 0.5, 0.4667], ["N", 0.0, 0.8333, 0.4667], ["N", 1.0, 0.3333, 0.4667], ["Ga", 0.1667, 0.6667, 0.4256], ["Ga", 0.3333, 1.0, 0.4256], ["Ga", 0.1667, 0.1667, 0.4256], ["Ga", 0.3333, 0.5, 0.4256], ["Ga", 0.5, 0.8333, 0.4256], ["Ga", 0.5, 0.3333, 0.4256], ["Ga", 0.6667, 0.6667, 0.4256], ["Ga", 0.8333, 1.0, 0.4256], ["Ga", 0.6667, 0.1667, 0.4256], ["Ga", 0.8333, 0.5, 0.4256], ["Ga", 0.0, 0.8333, 0.4256], ["Ga", 1.0, 0.3333, 0.4256], ["N", 0.0, 0.5, 0.4122], ["N", 0.1667, 0.8333, 0.4122], ["N", 0.0, 0.0, 0.4122], ["N", 0.1667, 0.3333, 0.4122], ["N", 0.3333, 0.6667, 0.4122], ["N", 0.3333, 0.1667, 0.4122], ["N", 0.5, 0.5, 0.4122], ["N", 0.6667, 0.8333, 0.4122], ["N", 0.5, 0.0, 0.4122], ["N", 0.6667, 0.3333, 0.4122], ["N", 0.8333, 0.6667, 0.4122], ["N", 0.8333, 0.1667, 0.4122], ["Ga", 0.0, 0.5, 0.3711], ["Ga", 0.1667, 0.8333, 0.3711], ["Ga", 0.0, 0.0, 0.3711], ["Ga", 0.1667, 0.3333, 0.3711], ["Ga", 0.3333, 0.6667, 0.3711], ["Ga", 0.3333, 0.1667, 0.3711], ["Ga", 0.5, 0.5, 0.3711], ["Ga", 0.6667, 0.8333, 0.3711], ["Ga", 0.5, 0.0, 0.3711], ["Ga", 0.6667, 0.3333, 0.3711], ["Ga", 0.8333, 0.6667, 0.3711], ["Ga", 0.8333, 0.1667, 0.3711], ["N", 0.1667, 0.6667, 0.3576], ["N", 0.3333, 1.0, 0.3576], ["N", 0.1667, 0.1667, 0.3576], ["N", 0.3333, 0.5, 0.3576], ["N", 0.5, 0.8333, 0.3576], ["N", 0.5, 0.3333, 0.3576], ["N", 0.6667, 0.6667, 0.3576], ["N", 0.8333, 1.0, 0.3576], ["N", 0.6667, 0.1667, 0.3576], ["N", 0.8333, 0.5, 0.3576], ["N", 0.0, 0.8333, 0.3576], ["N", 1.0, 0.3333, 0.3576], ["H", 0.3333, 1.0, 0.3362], ["H", 0.1667, 0.1667, 0.3362], ["H", 0.3333, 0.5, 0.3362], ["H", 0.5, 0.8333, 0.3362], ["H", 0.6667, 0.6667, 0.3362], ["H", 0.6667, 0.1667, 0.3362], ["H", 0.8333, 0.5, 0.3362], ["H", 0.0, 0.8333, 0.3362], ["H", 1.0, 0.3333, 0.3362], ["Ga", 0.005, 0.4989, 0.9989], ["Ga", 0.1667, 0.8322, 0.0003], ["Ga", 0.0011, 0.9978, 0.0078], ["Ga", 0.1657, 0.33, 0.9997], ["Ga", 0.3393, 0.6661, 0.9977], ["Ga", 0.3372, 0.1621, 0.9997], ["Ga", 0.5008, 0.4981, 0.9997], ["Ga", 0.6718, 0.8249, 0.9986], ["Ga", 0.5001, 0.9964, 0.9999], ["Ga", 0.6649, 0.3286, 0.0004], ["Ga", 0.8314, 0.658, 0.0004], ["Ga", 0.8301, 0.1638, 0.9987], ["N", 0.1711, 0.6665, 0.0127], ["N", 0.334, 0.9966, 0.0139], ["N", 0.1704, 0.1644, 0.0138], ["N", 0.3316, 0.4969, 0.013], ["N", 0.5064, 0.8307, 0.0126], ["N", 0.4989, 0.3308, 0.0136], ["N", 0.6677, 0.6616, 0.0139], ["N", 0.8331, 0.9977, 0.0133], ["N", 0.667, 0.1632, 0.0139], ["N", 0.8362, 0.4944, 0.0136], ["N", 0.9978, 0.8286, 0.0141], ["N", 0.9987, 0.3286, 0.0126], ["Ga", 0.1678, 0.6662, 0.0538], ["Ga", 0.334, 0.9998, 0.0545], ["Ga", 0.1695, 0.1688, 0.0552], ["Ga", 0.3334, 0.5005, 0.0539], ["Ga", 0.5004, 0.8326, 0.0536], ["Ga", 0.5002, 0.3336, 0.0543], ["Ga", 0.6665, 0.6661, 0.0545], ["Ga", 0.8307, 0.9998, 0.0549], ["Ga", 0.6666, 0.1663, 0.0543], ["Ga", 0.8339, 0.4987, 0.0542], ["Ga", 0.9997, 0.8306, 0.0554], ["Ga", 0.9994, 0.3329, 0.0538], ["N", 0.0, 0.5, 0.068], ["N", 0.1667, 0.8333, 0.068], ["N", 0.0, 0.0, 0.068], ["N", 0.1667, 0.3333, 0.068], ["N", 0.3333, 0.6667, 0.068], ["N", 0.3333, 0.1667, 0.068], ["N", 0.5, 0.5, 0.068], ["N", 0.6667, 0.8333, 0.068], ["N", 0.5, 0.0, 0.068], ["N", 0.6667, 0.3333, 0.068], ["N", 0.8333, 0.6667, 0.068], ["N", 0.8333, 0.1667, 0.068], ["Ga", 0.0, 0.5, 0.1091], ["Ga", 0.1667, 0.8333, 0.1091], ["Ga", 0.0, 0.0, 0.1091], ["Ga", 0.1667, 0.3333, 0.1091], ["Ga", 0.3333, 0.6667, 0.1091], ["Ga", 0.3333, 0.1667, 0.1091], ["Ga", 0.5, 0.5, 0.1091], ["Ga", 0.6667, 0.8333, 0.1091], ["Ga", 0.5, 0.0, 0.1091], ["Ga", 0.6667, 0.3333, 0.1091], ["Ga", 0.8333, 0.6667, 0.1091], ["Ga", 0.8333, 0.1667, 0.1091], ["N", 0.1667, 0.6667, 0.1225], ["N", 0.3333, 1.0, 0.1225], ["N", 0.1667, 0.1667, 0.1225], ["N", 0.3333, 0.5, 0.1225], ["N", 0.5, 0.8333, 0.1225], ["N", 0.5, 0.3333, 0.1225], ["N", 0.6667, 0.6667, 0.1225], ["N", 0.8333, 1.0, 0.1225], ["N", 0.6667, 0.1667, 0.1225], ["N", 0.8333, 0.5, 0.1225], ["N", 0.0, 0.8333, 0.1225], ["N", 1.0, 0.3333, 0.1225], ["Ga", 0.1667, 0.6667, 0.1636], ["Ga", 0.3333, 1.0, 0.1636], ["Ga", 0.1667, 0.1667, 0.1636], ["Ga", 0.3333, 0.5, 0.1636], ["Ga", 0.5, 0.8333, 0.1636], ["Ga", 0.5, 0.3333, 0.1636], ["Ga", 0.6667, 0.6667, 0.1636], ["Ga", 0.8333, 1.0, 0.1636], ["Ga", 0.6667, 0.1667, 0.1636], ["Ga", 0.8333, 0.5, 0.1636], ["Ga", 0.0, 0.8333, 0.1636], ["Ga", 1.0, 0.3333, 0.1636], ["N", 0.0, 0.5, 0.1771], ["N", 0.1667, 0.8333, 0.1771], ["N", 0.0, 0.0, 0.1771], ["N", 0.1667, 0.3333, 0.1771], ["N", 0.3333, 0.6667, 0.1771], ["N", 0.3333, 0.1667, 0.1771], ["N", 0.5, 0.5, 0.1771], ["N", 0.6667, 0.8333, 0.1771], ["N", 0.5, 0.0, 0.1771], ["N", 0.6667, 0.3333, 0.1771], ["N", 0.8333, 0.6667, 0.1771], ["N", 0.8333, 0.1667, 0.1771], ["Ga", 0.0, 0.5, 0.2182], ["Ga", 0.1667, 0.8333, 0.2182], ["Ga", 0.0, 0.0, 0.2182], ["Ga", 0.1667, 0.3333, 0.2182], ["Ga", 0.3333, 0.6667, 0.2182], ["Ga", 0.3333, 0.1667, 0.2182], ["Ga", 0.5, 0.5, 0.2182], ["Ga", 0.6667, 0.8333, 0.2182], ["Ga", 0.5, 0.0, 0.2182], ["Ga", 0.6667, 0.3333, 0.2182], ["Ga", 0.8333, 0.6667, 0.2182], ["Ga", 0.8333, 0.1667, 0.2182], ["N", 0.1667, 0.6667, 0.2316], ["N", 0.3333, 1.0, 0.2316], ["N", 0.1667, 0.1667, 0.2316], ["N", 0.3333, 0.5, 0.2316], ["N", 0.5, 0.8333, 0.2316], ["N", 0.5, 0.3333, 0.2316], ["N", 0.6667, 0.6667, 0.2316], ["N", 0.8333, 1.0, 0.2316], ["N", 0.6667, 0.1667, 0.2316], ["N", 0.8333, 0.5, 0.2316], ["N", 0.0, 0.8333, 0.2316], ["N", 1.0, 0.3333, 0.2316], ["H", 0.3333, 1.0, 0.2531], ["H", 0.1667, 0.1667, 0.2531], ["H", 0.3333, 0.5, 0.2531], ["H", 0.5, 0.8333, 0.2531], ["H", 0.6667, 0.6667, 0.2531], ["H", 0.6667, 0.1667, 0.2531], ["H", 0.8333, 0.5, 0.2531], ["H", 0.0, 0.8333, 0.2531], ["H", 1.0, 0.3333, 0.2531], ["O", 0.6502, 0.0476, 0.8523], ["O", 0.0369, 0.0104, 0.9252], ["O", 0.6027, 0.9955, 0.6829], ["O", 0.3425, 0.015, 0.7242], ["Y", 0.1999, 0.4864, 0.8766], ["O", 0.1022, 0.0349, 0.8137], ["Y", 0.1391, 0.8295, 0.7167], ["Mg", 0.5437, 0.3963, 0.6544], ["O", 0.0018, 0.4962, 0.8555], ["O", 0.4213, 0.2555, 0.9053], ["O", 0.3604, 0.9786, 0.8472], ["O", 0.8219, 0.8502, 0.684], ["O", 0.8307, 0.6406, 0.9627], ["O", 0.1937, 0.5349, 0.6792], ["Y", 0.7502, 0.4991, 0.8062], ["O", 0.5728, 0.8774, 0.9116], ["Y", 0.0215, 0.8697, 0.653], ["Y", 0.7887, 0.7002, 0.7206], ["O", 0.809, 0.1707, 0.6274], ["O", 0.0183, 0.0238, 0.6257], ["O", 0.3199, 0.9778, 0.9091], ["O", 0.6858, 0.5393, 0.681], ["O", 0.486, 0.8413, 0.7354], ["Mg", 0.4768, 0.47, 0.7548], ["Y", 0.3416, 0.3382, 0.938], ["O", 0.175, 0.6739, 0.8038], ["O", 0.0029, 0.3119, 0.899], ["Y", 0.2766, 0.0783, 0.8734], ["Mg", 0.0021, 0.3725, 0.6964], ["Y", 0.6669, 0.3543, 0.7148], ["Y", 0.5154, 0.158, 0.9325], ["O", 0.4721, 0.3011, 0.7398], ["O", 0.0147, 0.2041, 0.6889], ["Y", 0.6462, 0.1766, 0.6551], ["O", 0.8157, 0.3436, 0.682], ["O", 0.4924, 0.5045, 0.9616], ["Y", 0.8557, 0.5244, 0.6558], ["O", 0.7046, 0.3161, 0.9032], ["O", 0.6675, 0.8271, 0.6276], ["Mg", 0.6622, 0.8722, 0.704], ["Y", 0.6001, 0.418, 0.8783], ["O", 0.3046, 0.4366, 0.7354], ["O", 0.3384, 0.4849, 0.9084], ["O", 0.6047, 0.6636, 0.7418], ["O", 0.5066, 0.0018, 0.9618], ["O", 0.2283, 0.4377, 0.8277], ["O", 0.4159, 0.6764, 0.8547], ["O", 0.1528, 0.2934, 0.9617], ["Mg", 0.3218, 0.6558, 0.82], ["O", 0.9773, 0.3591, 0.7368], ["O", 0.6959, 0.8243, 0.9596], ["O", 0.8673, 0.4106, 0.7848], ["O", 0.827, 0.538, 0.7349], ["Y", 0.8686, 0.8088, 0.8372], ["O", 0.675, 0.6152, 0.908], ["Mg", 0.1984, 0.9941, 0.9388], ["Y", 0.3015, 0.185, 0.709], ["Y", 0.4614, 0.5022, 0.8282], ["Y", 0.8282, 0.2773, 0.869], ["O", 0.1488, 0.8377, 0.9623], ["O", 0.4889, 0.5089, 0.6323], ["Y", 0.9882, 0.1823, 0.933], ["Y", 0.9863, 0.9993, 0.771], ["O", 0.3375, 0.1551, 0.9607], ["O", 0.6846, 0.3256, 0.8396], ["O", 0.0228, 0.2321, 0.7843], ["Mg", 0.3264, 0.7839, 0.7694], ["Y", 0.4483, 0.8661, 0.8761], ["Y", 0.633, 0.8468, 0.7693], ["O", 0.1836, 0.6788, 0.7397], ["O", 0.6638, 0.3574, 0.629], ["O", 0.9473, 0.2209, 0.8388], ["O", 0.6839, 0.5922, 0.8438], ["O", 0.9891, 0.8394, 0.7431], ["O", 0.0363, 0.6995, 0.6782], ["O", 0.0189, 0.5059, 0.9601], ["O", 0.9739, 0.6623, 0.9133], ["O", 0.8093, 0.9554, 0.7374], ["O", 0.6823, 0.0763, 0.7911], ["Mg", 0.1149, 0.3033, 0.7471], ["O", 0.127, 0.9979, 0.6891], ["Mg", 0.984, 0.5285, 0.7506], ["Y", 0.5163, 0.6657, 0.9292], ["O", 0.7984, 0.902, 0.805], ["Mg", 0.6772, 0.6943, 0.6557], ["Mg", 0.0566, 0.6792, 0.8762], ["O", 0.182, 0.344, 0.6277], ["Y", 0.17, 0.869, 0.815], ["O", 0.9309, 0.7158, 0.8079], ["Mg", 0.1581, 0.6587, 0.649], ["Mg", 0.5163, 0.0102, 0.7172], ["Y", 0.5084, 0.8431, 0.6475], ["Mg", 0.3146, 0.5116, 0.6486], ["O", 0.3991, 0.3089, 0.8516], ["O", 0.8321, 0.6851, 0.6302], ["O", 0.3517, 0.6782, 0.9592], ["Y", 0.8658, 0.7739, 0.9286], ["O", 0.0025, 0.5098, 0.628], ["O", 0.4943, 0.2409, 0.6797], ["Y", 0.0274, 0.4273, 0.8124], ["O", 0.1646, 0.8266, 0.6286], ["Y", 0.5481, 0.1099, 0.8205], ["Y", 0.1878, 0.6973, 0.9373], ["Y", 0.8323, 0.4696, 0.9379], ["Mg", 0.81, 0.2258, 0.7624], ["Mg", 0.6462, 0.9639, 0.9475], ["O", 0.5082, 0.6995, 0.6804], ["O", 0.4976, 0.0142, 0.6268], ["Mg", 0.9732, 0.0281, 0.708], ["O", 0.0705, 0.8535, 0.8596], ["O", 0.3224, 0.67, 0.6278], ["Y", 0.9923, 0.1826, 0.6458], ["O", 0.8162, 0.1361, 0.9599], ["O", 0.6552, 0.3199, 0.9623], ["O", 0.547, 0.4607, 0.7923], ["O", 0.3669, 0.9829, 0.7871], ["O", 0.4395, 0.7057, 0.7891], ["Mg", 0.7882, 0.0591, 0.8215], ["Y", 0.3439, 0.6235, 0.7156], ["Mg", 0.1104, 0.2182, 0.8196], ["O", 0.1234, 0.1344, 0.7383], ["O", 0.2291, 0.6867, 0.8921], ["O", 0.6354, 0.1742, 0.74], ["Mg", 0.4482, 0.1273, 0.7571]]}, "definitions": "The barrier for holes is the channel's valence edge less the insulator's, and that for electrons is the insulator's conduction edge less the channel's. By our own rule, the glass's valence edge passes over one filled level for every 20 anions, which in oxides usually puts it 0.2 to 0.7 eV under the highest, and with nitrogen can put it further. Its conduction edge passes over up to as many empty levels that are spread over fewer than ten atoms.", "run_times": ["r²SCAN and HSE06 on the channel's crystal (4 atoms): 11 s on 16 vCPUs (Intel Xeon).", "melt, quench and vibrations of the glass with PET-MAD, 6 runs (108 atoms): 1,832 to 1,926 s each on 4 vCPUs (AMD EPYC).", "r²SCAN relaxation of the glass in the DFT code, 6 runs (108 atoms): 109 to 269 s each on 16 vCPUs (AMD EPYC, Intel Xeon).", "levels of the glass in the DFT code, once with HSE06 and twice with dielectric-dependent PBE0, 6 runs (108 atoms): 342 to 834 s each on 16 vCPUs (AMD EPYC, Intel Xeon).", "melt and quench of the insulator on the channel with PET-MAD, 10 runs (292 atoms): 548 to 1,705 s each on 16 vCPUs (AMD EPYC, Intel Xeon).", "r²SCAN relaxation of the stack in the DFT code, 10 runs (382 atoms): 461 to 1,445 s each on 16 vCPUs (Intel Xeon)."]}